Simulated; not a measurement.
{"property": "capture of carriers at a defect's level", "host": "wurtzite AlN", "formula": "AlN", "space_group": "P6_3mc", "defect": "P on a site of Al", "symbol": "P_Al", "level": "(0/-1)", "series": ["Capture at the levels of P_Al in wurtzite AlN", "Capture at the (0/-1) level of P_Al in wurtzite AlN, alone and with a neighbouring defect", "Capture at the (0/-1) level of defects on a site of Al in wurtzite AlN", "Capture at the (0/-1) level of P on a cation's site, in several hosts"], "method": "Every value is calculated by DFT, and not measured, in our plane-wave PAW DFT code. Each is under its method's name: the screened hybrid HSE06; DD-r²SCAN, which is r²SCAN with a share of 1/ε∞ = 0.236 of unscreened exact exchange; the middle-range hybrid HISS; or plain r²SCAN, whose gap is too narrow. The cell has 160 sites, on r²SCAN's lattice, with one mean-value k-point and smooth cutoffs centred on 480 eV (HSE06 and HISS) and 510 eV (DD-r²SCAN and r²SCAN). Each charge's start came from a search of many sites, shapes and spins in r²SCAN and HSE06. HSE06 relaxed those starts. To find two states that a downhill path joins, one charge's structure is then given the other charge and relaxed. Each method relaxed both states at those spins, and followed each along the line through the minima, with closed shells kept unpolarised. Lower electronic states were searched for at both minima's structures, and not at the other points. The points take a looser SCF tolerance than the default, which moved a test's energy by under 0.2 meV. Where the carrier leaves its orbital on the defect, the difference of the two curves is extended as a straight line. Levels have Kumagai and Oba's correction (Phys. Rev. B 89, 195205), and count from that method's own band edges. The ions beyond the cell are added, as a second vibration that a point charge displaces, to the relaxation energies, Huang–Rhys factors, light, barriers and cross-sections. Cross-sections follow Alkauskas, Yan and Van de Walle (Phys. Rev. B 90, 075202), on each method's anharmonic curves. All take HSE06's electron–phonon coupling with the bands within 26 meV of the edge, uncorrected for the cell's charge, and a point charge's Sommerfeld factor at HSE06's harmonic mean mass. That analysis is by our own code. There is no spin–orbit coupling, dispersion term, vibrational entropy or narrowing of the gap by vibrations.", "lab_check": {"result": "This kind missed most of the marks that were set before it was compared with measurements. Only its levels passed. The figures are HSE06's, mostly for Si, Ge and GaN, and no gate oxide or silicon nitride was checked.", "levels": "Passed in HSE06 and DD-r²SCAN, and missed in the other two. 55 of 57 were found, and missed by 0.13 eV on average (10% of the gap), and by up to 0.67. DD-r²SCAN's missed by 0.13, HISS's by 0.18 and r²SCAN's by 0.28. Differences within a host missed by 0.14 eV, which is 90% of their mean size, though those over 0.2 eV had the right sign in 93% of pairs. The only three in oxides (Ga₂O₃ and ZnO) were all about 0.4 eV too shallow (34 to 71% of their depth). HSE06's gaps of GaN and AlN are 8% too narrow, and the other hybrids' 5 to 16% too wide. Oxides' gaps may be further off.", "relaxation_energies": "Missed. 20 were too large by 0.17 eV on average (53% of the measured mean), as an offset and not a factor, and the other hybrids' were larger still. In GaN about 0.07 eV of that comes from how the measured ones are defined. Changes within a host were good to 28%, and those over 0.1 eV had the right sign in 96% of pairs. Ten phonon energies were 37% too low, largely as they leave out the ions beyond the cell.", "light": "Missed. All 16 energies were too low, by 0.45 eV on average (17%; DD-r²SCAN's missed by 12% and HISS's by 11%) and by up to 1.3 in ZnO, though changes over 0.2 eV within a host all had the right sign. Ten widths in GaN were within 11% on average, but their order was unreliable.", "cross_sections": "Missed badly. 30 of 44 got a value. The 16 that release under three times their relaxation energy were off by a median factor of 10, and by up to 10⁵. The other 14 were off by a median factor of about 6,000, and by up to 10¹⁰ or more, nearly all too low, as were all 7 at attractive centres.", "barriers": "Missed. The cross-sections' own had a value for only 11, which missed by 0.02 eV on average, or as much as their size. Of the 16 classical barriers on the curves, 8 were under 0.1 eV, and the rest were 0.12 to 2.3 eV. So a high barrier or a small cross-section here doesn't show that the real capture is slow."}, "known_error": "A random sample, of 69 levels of 25 defects, was repeated in HSE06 in a cell about twice as large, at one k-point. In gaps over 2 eV the levels moved by 0.3% of the gap on average, the relaxation energies by 1.5% of their mean and the barriers by 5% of theirs. In narrower gaps those were 1.3%, 7% and 27%, the last mostly in a few cases. Cross-sections typically moved under twofold, but at worst by over 10⁵ (in Ge). By the later, fuller set of those repeats, about one in nine distances between the minima, and one in seven Huang–Rhys factors, moved by 10% or more. Searching 26 crossings in all coordinates changed their barriers by about 20% of their mean, and lowered 5 by over 0.1 eV. In a small cell, VASP's HSE06 repeated 172 sums of the two relaxation energies to 0.3% of their mean in the wider gaps, and to 0.5% in the narrower. In one more it ended in another electronic state, and was 55% higher. A barrier that rests on an extended curve is rough. Searching 47 defects again, with three times the random moves, found a state that was over 0.1 eV lower at 5 of their 154 stable charges (3%), all in oxides.", "definitions": "Q is the mass-weighted distance along the straight line from the higher charge's minimum (x = 0) to the lower's (x = 1). A charge's relaxation energy is its energy at the other's structure above its own minimum. Its phonon energy is from the cell's curvature along Q about that minimum, and its Huang–Rhys factor counts the phonons in its relaxation. A barrier on the curves is the least classical energy at which the two states meet, with the carrier at its band's edge. Tunnelling or a crossing off the line can make a real activation energy far lower, and a repulsive centre's field adds to it. Marcus's is (released − λ)²/4λ, for the mean relaxation energy λ, where the two are within twofold. A capture is inverted if it releases more than the final charge's relaxation energy. Light's energies are vertical ones, between the level and that band's edge. They're given where they lie in the gap and both charges keep the carrier on the defect, and don't show that it glows. A width is at half height, for a Gaussian. It takes one vibration along the line for all those in the cell, and so is narrower than they would give wherever soft and stiff ones both take part. A cross-section is for direct capture by many phonons alone, into one final structure, and is the coefficient over √(3kT/m), with the density-of-states mass. It leaves out capture through excited or hydrogen-like states, other vibrations, Auger capture and light, so a real one can be far larger. The carrier is taken to be in its band, though many oxides trap holes by themselves. A host's atom between the sites, with an empty site beside it, has sometimes just swung aside by about 1 Å, with its bonds whole. A small v is a vacancy.", "notes_with_values_in_HSE06_unless_they_name_another_method": ["Some of these results are doubtful; see the notes after them."], "band_gap_eV": {"HSE06": 5.59, "DD-r²SCAN": 6.65, "HISS": 6.62, "r²SCAN": 4.91}, "level_above_valence_band_eV": {"HSE06": 4.92, "DD-r²SCAN": 5.36, "HISS": 5.46, "r²SCAN": 4.23}, "distance_between_the_minima_u½Å": {"HSE06": 3.19, "DD-r²SCAN": 3.28, "HISS": 3.34, "r²SCAN": 3.2}, "longest_move_of_an_atom_Å": {"HSE06": 0.48, "DD-r²SCAN": 0.49, "HISS": 0.5, "r²SCAN": 0.49}, "part_of_each_relaxation_energy_from_ions_beyond_the_cell_eV": 0.2, "states": [{"charge": 0, "net_spin_μB": 0, "structure_in_HSE06": "One P lies on a 4-fold site of Al, with 3 N at 1.77 Å. Of the host's other atoms, these have drawn together: Al–N from 3.08 to 2.01 Å.", "relaxation_energy_eV": {"HSE06": 1.96, "DD-r²SCAN": 2.06, "HISS": 2.22, "r²SCAN": 1.82}, "phonon_energy_meV": {"HSE06": 62, "DD-r²SCAN": 63, "HISS": 66, "r²SCAN": 59}, "Huang_Rhys_factor": {"HSE06": 30.0, "DD-r²SCAN": 31.0, "HISS": 32.0, "r²SCAN": 29.0}}, {"charge": -1, "net_spin_μB": 1, "structure_in_HSE06": "One P lies 0.47 Å from a 4-fold site of Al, with 2 N at 1.77 Å. Of the host's other atoms, these have drawn together: Al–N from 3.08 to 2.03 Å.", "relaxation_is_a_rough_one_from_an_extended_curve_in": "HSE06 and r²SCAN", "relaxation_energy_eV": {"HSE06": 1.59, "DD-r²SCAN": 1.72, "HISS": 1.72, "r²SCAN": 1.64}, "phonon_energy_meV": {"HSE06": 37, "DD-r²SCAN": 38, "HISS": 38, "r²SCAN": 37}, "Huang_Rhys_factor": {"HSE06": 39.0, "DD-r²SCAN": 41.0, "HISS": 41.0, "r²SCAN": 40.0}}], "electron_capture": {"reaction": "P_Al(0) + e⁻ → P_Al(-1)", "centre": "neutral", "energy_released_eV": {"HSE06": 0.68, "DD-r²SCAN": 1.28, "HISS": 1.15, "r²SCAN": 0.68}, "barrier_rests_on_an_extended_curve_in": "DD-r²SCAN and HISS", "barrier_on_the_curves_eV": {"DD-r²SCAN": 0.08}, "Marcus's_barrier_eV": {"HSE06": 0.17, "DD-r²SCAN": 0.05, "HISS": 0.08, "r²SCAN": 0.16}, "absorbed_light_that_frees_the_carrier_eV": {"HSE06": 2.64, "DD-r²SCAN": 3.34, "HISS": 3.37, "r²SCAN": 2.5}, "direct_multiphonon_cross_section_at_300_K_cm²": {"HSE06": 1.1e-17, "DD-r²SCAN": 3e-15, "HISS": 5.9e-16, "r²SCAN": 8.5e-18}, "its_range_among_the_hybrids_in_decades": 2.4, "in_HSE06": {"coupling_eV_per_u½Å": 0.05, "coupling_taken_at": "P_Al(-1)", "Sommerfeld_factor_at_300_K": 1.0, "coefficient_at_300_K_cm³_per_s": 2.3e-10, "cross_section_cm²": {"150 K": 5.1e-19, "450 K": 6.2e-17}, "its_activation_energy_near_300_K_eV": 0.12}}, "hole_capture": {"reaction": "P_Al(-1) + h⁺ → P_Al(0)", "centre": "attractive", "energy_released_eV": {"HSE06": 4.92, "DD-r²SCAN": 5.36, "HISS": 5.46, "r²SCAN": 4.23}, "barrier_on_the_curves_eV": {"HSE06": "not found, as too few points count", "DD-r²SCAN": "not found, as the level stops moving", "HISS": "not found, as the level stops moving", "r²SCAN": "not found, as too few points count"}, "Marcus's_barrier_eV": {"HSE06": 1.39, "DD-r²SCAN": 1.6, "HISS": 1.55, "r²SCAN": 0.9}, "emitted_light_eV": {"HSE06": 2.95, "DD-r²SCAN": 3.3, "HISS": 3.24, "r²SCAN": 2.41}, "its_width_at_0_K_eV": {"HSE06": 0.57, "DD-r²SCAN": 0.58, "HISS": 0.59, "r²SCAN": 0.55}, "no_cross_section": "The curves give none."}, "agreement_between_methods": {"the_level_lies": {"in the gap's upper half": "HSE06, DD-r²SCAN, HISS and r²SCAN"}, "the_electron's_capture_is": {"not inverted": "HSE06, DD-r²SCAN, HISS and r²SCAN"}, "the_hole's_capture_is": {"inverted": "HSE06, DD-r²SCAN, HISS and r²SCAN"}, "range_of_λ_among_the_hybrids_as_percent_of_its_mean": 10}, "atoms_in_HSE06": {"orbital_that_takes_the_carrier": "By Löwdin's projections at x = 0.4 and one k-point, which can make like atoms differ, it has 40% on P1 (mostly p) and 18% on N3 (mostly p), and 4% on the half of the atoms that is furthest from the defect.", "bonds_and_near_distances_that_change_most_Å_from_0_to_-1": ["N3–P1 1.771 → 2.522", "N3–Al2 1.975 → 1.824", "Al1–N3 1.969 → 1.822", "Al5–N3 1.916 → 1.824", "N2–Al4 1.976 → 1.929", "N1–Al3 1.973 → 1.928"], "columns": "atom | place at x = 0, in Å from the defect's middle | move to x = 1, in Å | moments at x = 0 and 1, in μB | Bader charges likewise", "nearest_atoms": ["P1 | 0.00 0.00 0.00 | -0.40 0.24 0.14 | 0.00 0.43 | 1.96 1.17", "N1 | 0.00 1.65 -0.63 | -0.05 0.12 -0.04 | 0.00 0.06 | -2.33 -2.34", "N2 | -1.43 -0.82 -0.63 | -0.12 -0.02 -0.03 | 0.00 0.06 | -2.33 -2.35", "N3 | 1.43 -0.83 -0.64 | 0.25 -0.14 0.01 | 0.00 0.15 | -2.33 -2.29", "Al1 | 1.52 -2.67 0.06 | 0.05 0.01 -0.01 | 0.00 0.01 | 2.48 2.48", "Al2 | 3.08 0.01 0.06 | 0.01 -0.04 -0.01 | 0.00 0.01 | 2.48 2.48", "Al3 | -1.55 2.66 0.07 | -0.03 0.01 0.02 | 0.00 0.04 | 2.48 2.48", "Al4 | -3.08 0.01 0.06 | -0.01 0.03 0.02 | 0.00 0.04 | 2.48 2.48", "Al5 | 1.53 -0.89 -2.55 | 0.03 -0.02 0.10 | 0.00 0.01 | 2.48 2.48"]}, "curves_in_HSE06": {"columns": "x | Q in u½Å | the cell's energy in eV above its own minimum, of P_Al(0) | of P_Al(-1). Brackets mark a point that the curve leaves out, as one charge's electrons are changing their state there or before it, and a dash one that wasn't obtained.", "points": ["-0.52 | -1.67 | 2.675 | –", "-0.42 | -1.35 | 1.460 | –", "-0.31 | -0.98 | 0.637 | –", "-0.22 | -0.69 | 0.278 | (1.600)", "0.00 | 0.00 | 0.000 | (1.274)", "0.20 | 0.64 | 0.135 | 0.923", "0.40 | 1.28 | 0.436 | 0.569", "0.60 | 1.92 | 0.821 | 0.267", "0.80 | 2.56 | 1.267 | 0.069", "1.00 | 3.19 | 1.763 | 0.000", "1.29 | 4.11 | 2.543 | 0.140", "1.60 | 5.10 | 3.454 | 0.595", "1.92 | 6.12 | (4.554) | 1.419", "2.23 | 7.11 | (5.916) | 2.631"]}, "host_crystal": {"primitive_cell_Å": ["3.1071 0.0000 0.0000", "-1.5536 2.6908 0.0000", "0.0000 0.0000 4.9789"], "supercell_matrix": [[-4, 0, 0], [1, -2, 2], [2, 5, 0]], "nearest_image_Å": 12.4, "means_over_directions_in_r²SCAN": {"optical_permittivity": 4.24, "static_permittivity": 8.23, "mean_longitudinal_optical_phonon_meV": 113}, "masses_of_one_band_and_valley_in_HSE06": {"electron": {"density_of_states": 0.3, "harmonic_mean": 0.3}, "hole": {"density_of_states": 1.6, "harmonic_mean": 0.64}}}, "notes_on_the_results": {"notes_with_values_in_HSE06_unless_they_name_another_method": ["P_Al(-1) is never the lowest charge (a negative U), by at least 0.20 eV: 0 and -2 are equal at 4.71 eV from the valence band's edge.", "In DD-r²SCAN and HISS the level stops moving along the line before it reaches the valence band. An excited state, which an extended curve may follow, or other motions could still take it there, so this doesn't show that holes are captured slowly.", "In DD-r²SCAN and HISS the carrier changes its orbital on the defect between the minima. The curves keep to one orbital, so barriers beyond that change are less sure."]}, "run_times": ["HSE06 relaxation and search for lower electronic states in our DFT code, 3 runs (160 atoms): 17 to 23 s each on one H100.", "HSE06 in our DFT code: both charges' relaxations, the points of both curves, and the searches for lower electronic states (160 atoms): 118 s on one H100.", "HSE06 relaxation of the perfect supercell, and band edges in the primitive cell, in our DFT code (160 atoms): 16 s on one H200.", "HSE06 electron–phonon couplings with the band edges in our DFT code (160 atoms): 82 s on one H100.", "DD-r²SCAN in our DFT code: both charges' relaxations, the points of both curves, and the searches for lower electronic states (160 atoms): 196 s on one H100.", "DD-r²SCAN relaxation of the perfect supercell, and band edges in the primitive cell, in our DFT code (160 atoms): 17 s on one H200.", "HISS in our DFT code: both charges' relaxations, the points of both curves, and the searches for lower electronic states (160 atoms): 167 s on one H100.", "HISS relaxation of the perfect supercell, and band edges in the primitive cell, in our DFT code (160 atoms): 34 s on one H200.", "r²SCAN in our DFT code: both charges' relaxations, the points of both curves, and the searches for lower electronic states (160 atoms): 487 s on 32 vCPUs (AMD EPYC 9755).", "r²SCAN relaxation of the perfect supercell, and band edges in the primitive cell, in our DFT code (160 atoms): 12 s on one H200."]}